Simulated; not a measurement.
{"formula": "TbHo3S6", "space_group": "P2_1/m", "property": "point defect", "of": {"defect": "Tm on Tb's site"}, "method": {"name": "r²SCAN supercell at one k-point, searched from several starting structures in PBEsol, corrected for its size, and set against HSE06's band edges, with the 4f electrons of Tm held in the core, as many as Tm³⁺ has", "program": "VASP 6.6.1, with our DFT code for the band edges and the permittivity, and pydefect 0.10.1 for the correction", "known_error": "This sort of defect wasn't checked systematically, but donors' levels deeper than 0.1 eV were 0.4 eV from measured ones on average, and anion vacancies' 0.6 eV; any level at which the 4f shell of Tm gains or loses an electron is missing, and so is any charge that needs one; formation energies were 0.5 eV off for Schottky and Frenkel pairs, nearly all in halides, and a like calculation of neutral oxygen vacancies was 0.8 eV off."}, "notes": ["Charges from +2 to −2 were calculated, in a supercell of 60 atoms whose images lie 11.0 Å apart. There, at one mean-value k-point, away from Γ, VASP relaxed 16 defect structures with PBEsol, and then, with r²SCAN, the best at each charge that the defect held. A relaxation stops, often at its first step in the second functional, once it is predicted to gain under 4 meV more in the first or 8 meV in the second, and that gain is counted. One that runs out of steps may have up to 50 meV left. The size correction (after Kumagai and Oba) uses a static permittivity of 14.6 to 17.7 by axis.", "The 4f electrons of Tm are held in the core, so any band edge, level or trapping that they would bring is left out.", "An electron that might trap itself beside it wasn't sought. Only the nearest neighbours are listed, so longer bonds may be left out.", "The remaining notes are on the crystal's structure and ground state.", "Tb and Ho are calculated as trivalent, with their 4f electrons held in the core, so those moments and levels are left out. Their PAW files are pslibrary's, regenerated with an added f projector that was set by agreement with VASP.", "The gap in r²SCAN is typically 20 to 30% too narrow, by our tests."], "structure": {"cell": {"a": 10.966, "b": 3.925, "c": 11.233, "beta": 108.77}, "sites": [["Tb", "2e", 0.0452, 0.25, 0.1913], ["Ho", "2e", 0.1611, 0.25, 0.5843], ["Ho", "2e", 0.4343, 0.25, 0.3317], ["Ho", "2e", 0.682, 0.25, 0.0032], ["S", "2e", 0.1122, 0.25, 0.9626], ["S", "2e", 0.3973, 0.25, 0.5623], ["S", "2e", 0.4774, 0.25, 0.1127], ["S", "2e", 0.7433, 0.25, 0.7757], ["S", "2e", 0.8077, 0.25, 0.2509], ["S", "2e", 0.9184, 0.25, 0.5975]], "relaxed_in": "r²SCAN", "starting_structure": "a calculated one from the Alexandria database"}, "values": {"host_band_gap_eV": 1.9, "stable_charges": [0], "transition_levels": [], "formation_energy_with_fermi_level_at_valence_band_top_eV": {"+2": 0.36, "0": 0.28}, "formation_energy_with_fermi_level_in_mid_gap_eV": 0.28, "growth_for_these_energies": {"favours_the_defect": "most", "chemical_potentials_from_elements_at_0_K_eV": {"Tm": -5.96, "Tb": -5.96}, "in_equilibrium_with": ["solid Tb₂S₃ from the Materials Project", "solid TbTm₃S₆ (structure by analogy)"]}}, "ground_state": {"method": "r²SCAN", "program": "our DFT code", "energy_above_hull_meV_per_atom": 3, "magnetic_order_without_4f_moments": "none"}, "notes_on_the_results": {"notes": ["Aligned by the mean electrostatic potential, HSE06's valence-band top lies 0.36 eV below r²SCAN's, and its conduction-band bottom 0.10 eV above r²SCAN's, whose gap is 1.44 eV with the supercell's settings. The 4f electrons of Tb and Ho are held in the core, so any band edge, level or trapping that they would bring is left out. Unless it is said below, a deep level stays put while those edges move, so its depth changes by that edge's shift.", "The defect is neutral at every Fermi level, with no level in the gap. No positive state was found to be stable in the gap (though the crossing (+2/0) lies only 0.04 eV inside the valence band).", "At a charge of 0, it has 8 S at 2.76 to 3.03 Å, where Tb had 8 S at 2.81 to 3.00 Å.", "At a charge of +2 it or the atoms near it can rearrange, but the best such structure that was found misses being stable by 0.08 eV where it comes nearest: it has 8 S at 2.72 to 3.29 Å, where Tb had 8 S at 2.81 to 3.00 Å, and lies 0.3 Å off the site, and one S atom has moved 0.8 Å off its site, and two S have formed a bond of 2.11 Å.", "These energies put the crystal 3 meV per atom above its competing phases of other formulas, which is within the functional's error, so it is taken as level with them, which narrows the chemical potentials' range or fixes them."]}, "run_times": {"this_property": ["Our DFT code, r²SCAN single point (20 atoms, 24 k-points): 16 s on 4 vCPUs (Intel Xeon).", "Our DFT code, HSE06 single point (20 atoms, 48 k-points): 2.0 min on 32 vCPUs (Intel Xeon).", "Our DFT code, r²SCAN single point with band energies (20 atoms, 48 k-points, bands at 4 k-points): 31 s on 4 vCPUs (Intel Xeon).", "Our DFT code, r²SCAN DFPT Γ-point phonons, permittivity and Born charges with their ground state (20 atoms, 48 k-points, 336-point k-mesh for the field's response in a reduced basis): 26 min on 16 vCPUs (Intel Xeon).", "pydefect, finite-size charge corrections, 20 runs: 2 to 3 s each on 4 vCPUs, summing to 44 s.", "Its runs, timed or not, include those on the perfect crystal, and any on an element, but not those behind its hull of competing phases."]}}